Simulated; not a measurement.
{"material": "amorphous Al₅₅B₂₅Si₂₀ oxide", "family": "silicate glasses and oxynitrides", "design": {"base": "Al", "second": "B", "second_percent": 25, "third": "Si", "third_percent": 20, "fourth": null, "fourth_percent": 0, "nitrogen": 0}, "nominal_atomic_percent": {"Al": 21.15, "B": 9.62, "O": 61.54, "Si": 7.69}, "method": "The learned potential PET-MAD-S 1.6 cooled 6 melts of about 103 atoms (starting temperature 3400 to 4200 K) at 93 to 120 K/ps, with its pressure corrected to DFT's, to 45% of their starting temperature, and then to 300 K in a few ps. r²SCAN+rVV10 then relaxed each glass's atoms and volume at 0 K. Springs kept the hot anions from pairing. So fast a quench leaves more disorder than a real glass has, and the composition may really crystallise or unmix. VASP then calculated the cells in r²SCAN+rVV10 at one k-point, without spin. A cell counts as relaxed if no force is over 0.15 eV/Å. A learned potential proposes how the ions follow a strain or a field, and directions in which it slides are pinned. That can leave one cell's modulus a fifth too high. The moduli are Voigt's averages, an upper bound. Neighbours are counted within 1.32 times the cation's usual distance to its three nearest anions, and their means are over the cations. The mean bond length averages each kind of bond's median. The formation energy is from the elements' crystals and molecules, whose runs had their own cutoff and k-meshes, with no correction. The electrons' responses are plain r²SCAN's. The spectrum is of independent electrons on a finer mesh, with the empty bands raised by HSE06's shift. Tauc's line is fitted where α is 30,000 to 200,000 per cm, and no gap is given where it ends well below the cells' lowest transitions. The index is at 633 nm, from ε∞ in a finite field, with that spectrum's dispersion.", "check_against_measurements": {"summary": "Against measurements on dense films and bulk glasses of oxides and oxynitrides, this method's mean error, and its root-mean-square error in a change, were: density 1% low and 5% (45 cases); Young's modulus 18% low and 21% (29 cases); index 1% high and 3% (34 cases); dielectric constant κ 3% low and 37% (76 cases); Tauc gap 13% low and 23% (31 cases, and 1 with no value). Over amorphous materials of all sorts, they were 1% high and 2% for 50 bond lengths, and 1% high and 13% for 53 coordination numbers. No formation energy or thermal conductivity was compared.", "properties": {"density": {"bar": "met", "least_change_taken_as_resolved": "12%"}, "Young's modulus": {"bar": "missed, with an error in a change of 21% (23% among films), against a bar of 11% and 64% for predicting no change", "least_change_taken_as_resolved": "26%"}, "refractive index": {"bar": "missed, with an error in a change of 4.1% among films, against a bar of 3.5% and 19% for predicting no change", "least_change_taken_as_resolved": "7%"}, "dielectric constant κ": {"bar": "missed, with an error in a change of 37% (45% among films), against a bar of 15% and 90% for predicting no change", "least_change_taken_as_resolved": "57%"}, "Tauc gap": {"bar": "missed, with an error in a change of 23%, against a bar of 9% and 39% for predicting no change", "least_change_taken_as_resolved": "26%"}, "mean bond length": {"bar": "missed, with an error in a change of 2.7% among films, against a bar of 2% and 22% for predicting no change", "least_change_taken_as_resolved": "4%"}, "mean coordination number": {"bar": "missed, with an error in a change of 13% (15% among films), against a bar of 10% and 69% for predicting no change", "least_change_taken_as_resolved": "17%"}}}, "density_g_per_cm3": {"mean": 2.616, "standard_error": 0.035, "cells": 6}, "youngs_modulus_gpa": {"mean": 87.495, "standard_error": 4.03, "cells": 6}, "refractive_index": {"mean": 1.572, "standard_error": 0.007, "cells": 4}, "static_dielectric_constant": {"mean": 5.845, "standard_error": 0.196, "cells": 4}, "tauc_gap_ev": {"mean": 6.399, "standard_error": 0.077, "cells": 4}, "mean_coordination": {"mean": 4.055, "standard_error": 0.03, "cells": 6}, "mean_bond_length_angstrom": {"mean": 1.685, "standard_error": 0.005, "cells": 6}, "formation_energy_ev_per_atom": {"mean": -2.962, "standard_error": 0.006, "cells": 6}, "reuss_lower_bound_on_youngs_modulus_gpa": 66.88, "neighbours": {"Al": {"O": {"number": 4.481, "median_distance_angstrom": 1.8}}, "B": {"O": {"number": 3.085, "median_distance_angstrom": 1.376}}, "O": {"Al": {"number": 1.541, "median_distance_angstrom": 1.8}, "B": {"number": 0.478, "median_distance_angstrom": 1.376}, "Si": {"number": 0.514, "median_distance_angstrom": 1.626}}, "Si": {"O": {"number": 4.083, "median_distance_angstrom": 1.626}}}, "spectrum": {"note": "Near and below the gap it includes the defect states that so fast a quench leaves.", "photon_energy_ev": [5.4, 5.9, 6.4, 6.9, 7.4, 7.9, 8.4, 8.9, 9.4], "epsilon_2": [0.0, 0.007, 0.022, 0.071, 0.175, 0.328, 0.545, 0.782, 1.098]}, "notes_on_the_results": {"remarks": ["HSE06's highest filled and lowest empty levels at Γ, which may be a defect's, lie 5.90, 5.60, 5.88, 6.07 eV apart in the cells. It puts the six levels on each side of the gap 1.15 eV further apart, on average, than r²SCAN does.", "Tauc's line is fitted to the cells' mean r²SCAN spectrum of independent electrons, raised by that much, where α is 30,000 to 200,000 cm⁻¹. α first reaches 10,000 cm⁻¹ at 6.70 eV and 100,000 cm⁻¹ at 8.25 eV.", "The cells' own indices are 1.581, 1.553, 1.571, 1.582, and those cells' mean density is 2.593 g/cm³."]}, "run_times": ["melt and quench on the learned potential PET-MAD-S 1.6 (with VASP's single points, to correct its pressure), 6 runs (99 to 104 atoms): 3,934 to 8,852 s each on 4 vCPUs (AMD EPYC, Intel Xeon).", "r²SCAN+rVV10 relaxation in VASP, 6 runs (99 to 104 atoms): 181 to 474 s each on 16 vCPUs (AMD EPYC, Intel Xeon).", "r²SCAN response to a field in VASP, 4 runs (99 to 104 atoms): 768 to 1,307 s each on 16 vCPUs (AMD EPYC).", "r²SCAN+rVV10 force constants in VASP, 4 runs (99 to 104 atoms): 564 to 629 s each on 16 vCPUs (AMD EPYC, Intel Xeon).", "r²SCAN+rVV10 elastic constants in VASP, 6 runs (99 to 104 atoms): 710 to 942 s each on 16 vCPUs (AMD EPYC, Intel Xeon).", "HSE06 levels in VASP, 4 runs (99 to 104 atoms): 94 to 126 s each on 16 vCPUs (AMD EPYC, Intel Xeon).", "r²SCAN optical spectrum in VASP, 4 runs (99 to 104 atoms): 550 to 749 s each on 16 vCPUs (AMD EPYC).", "r²SCAN response to a field in VASP (again, by damped steps, as the Born charges had missed their sum rule) (104 atoms): 1,020 s on 16 vCPUs (Intel Xeon)."]}